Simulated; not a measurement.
{"formula": "Rb2MnSe2S", "space_group": "P-1", "property": "band gap", "method": {"name": "HSE06, without phonons or spin–orbit coupling", "program": "dft", "known_error": "In our tests on 44 magnetic insulators of 3d metals, HSE06 missed the measured gap, mostly an edge of absorption, by 0.7 eV on average, and was usually too wide."}, "notes": ["Whether the gap is direct is judged in the zone of the magnetic cell, which is twice as large as the crystal's primitive cell and folds its bands.", "HSE06 can hold up moments and open a false gap in a compound that is really a metal, as many with one d electron or a mixed valence are.", "The remaining notes are on the crystal's structure and ground state.", "r²SCAN+rVV10 can choose the wrong magnetic order, or give one to a crystal that really has none."], "values": {"band_gap_eV": 0.96, "gap_type": "indirect", "least_direct_gap_eV": 1.04}, "structure": {"cell": {"a": 6.93, "b": 7.171, "c": 8.961, "alpha": 70.94, "beta": 70.11, "gamma": 66.74}, "sites": [["Rb", "2i", 0.0853, 0.1819, 0.1487], ["Rb", "2i", 0.3428, 0.5507, 0.3206], ["Mn", "2i", 0.3858, 0.0427, 0.6647], ["Se", "2i", 0.1675, 0.3508, 0.7346], ["Se", "2i", 0.3872, 0.8207, 0.9119], ["S", "2i", 0.2929, 0.9487, 0.4928]], "relaxed_in": "r²SCAN+rVV10", "starting_structure": "a calculated one from the Open Quantum Materials Database"}, "ground_state": {"method": "r²SCAN+rVV10", "program": "dft", "energy_above_hull_meV_per_atom": 113, "band_gap_eV": 0.39, "magnetic_order": "antiferromagnetic"}, "run_times": {"this_property": ["HSE06 single point with band energies, 2 runs (24 atoms, 12 k-points, bands at 9 k-points, spin-polarised): 82 s to 2.1 min each on 32 vCPUs (Intel Xeon).", "PBEsol+U single point, 4 runs (24 atoms, 4 k-points, spin-polarised): 16 to 20 s each on 4 vCPUs (Intel Xeon), summing to 73 s.", "PBEsol+U search for the lowest filling of the orbitals (24 atoms, 4 k-points, spin-polarised, light settings): 20 s on 4 vCPUs (Intel Xeon).", "Together these used 2.0 vCPU-hours."]}}